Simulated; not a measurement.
{"formula": "SrSi7N10", "space_group": "Pc", "property": "point defect", "of": {"defect": "Tb on Sr's site"}, "method": {"name": "HSE06 supercell at one k-point, with the atoms held where r²SCAN left them after a search in PBEsol, and corrected for its size, with the 4f electrons of Tb held in the core, as many as Tb³⁺ has", "program": "VASP 6.6.1, with our DFT code for the band gap and the permittivities, and pydefect 0.10.1 for the correction", "known_error": "This sort of defect wasn't checked systematically, but donors' levels deeper than 0.1 eV were 0.3 eV from measured ones on average, and anion vacancies' 0.5 eV; any level at which the 4f shell of Tb gains or loses an electron is missing, and so is any charge that needs one."}, "notes": ["Charges from +1 to −3 were calculated, in a supercell of 72 atoms whose images lie 9.6 Å apart. There, at one mean-value k-point, away from Γ, VASP relaxed 19 defect structures with PBEsol, and then, with r²SCAN, the best at each charge that the defect held. A relaxation stops, often at its first step in the second functional, once it is predicted to gain under 4 meV more in the first or 8 meV in the second, and that gain is counted. One that runs out of steps may have up to 50 meV left. The size correction (after Kumagai and Oba) uses a static permittivity of 9 to 25 by axis.", "The 4f electrons of Tb are held in the core, so any band edge, level or trapping that they would bring is left out.", "Only the nearest neighbours are listed, so longer bonds may be left out.", "The remaining notes are on the crystal's structure and ground state.", "The gap in r²SCAN is typically 20 to 30% too narrow, by our tests."], "values": {"host_band_gap_eV": 5.32, "stable_charges": [1, 0, -1, -3], "further_charges_may_be_stable": true, "transition_levels": [{"charges": "+1/0", "above_valence_band_eV": 3.99, "below_conduction_band_eV": 1.33}, {"charges": "0/-1", "above_valence_band_eV": 4.38, "below_conduction_band_eV": 0.94}, {"charges": "-1/-3", "above_valence_band_eV": 4.53, "below_conduction_band_eV": 0.8}]}, "structure": {"cell": {"a": 6.835, "b": 6.729, "c": 9.61, "beta": 106.11}, "sites": [["Sr", "2a", 0.005, 0.0507, 0.0054], ["Si", "2a", 0.1015, 0.3761, 0.3556], ["Si", "2a", 0.2852, 0.3654, 0.6721], ["Si", "2a", 0.4121, 0.0258, 0.3372], ["Si", "2a", 0.467, 0.3708, 0.9773], ["Si", "2a", 0.5972, 0.0267, 0.649], ["Si", "2a", 0.6548, 0.3805, 0.2811], ["Si", "2a", 0.8419, 0.395, 0.5913], ["N", "2a", 0.0635, 0.3821, 0.532], ["N", "2a", 0.2037, 0.156, 0.3335], ["N", "2a", 0.2471, 0.416, 0.8405], ["N", "2a", 0.3827, 0.1317, 0.6879], ["N", "2a", 0.4524, 0.4619, 0.1411], ["N", "2a", 0.5043, 0.1175, 0.9931], ["N", "2a", 0.6319, 0.1298, 0.3006], ["N", "2a", 0.6644, 0.4986, 0.4406], ["N", "2a", 0.7952, 0.1659, 0.6437], ["N", "2a", 0.872, 0.422, 0.2263]], "relaxed_in": "r²SCAN", "starting_structure": "a calculated one from the Materials Project"}, "ground_state": {"method": "r²SCAN", "program": "our DFT code", "energy_above_hull_meV_per_atom": 16, "magnetic_order": "none"}, "notes_on_the_results": {"notes": ["VASP then ran HSE06 on five of the defect's structures and on the perfect cell, with the atoms held. Those are the states that were stable in r²SCAN or might become so, and the hybrid hasn't tested any other charge. The valence-band top is the perfect cell's highest level, moved by r²SCAN's step from its k-point to the true top, and the gap of 5.3 eV is HSE06's by our DFT code.", "As the Fermi level rises through the gap, the defect's charge goes from +1 to 0, then −1, then −3. (+1/0) lies 3.99 eV above the valence-band top and 1.33 eV below the conduction-band bottom. (0/−1) lies 4.38 eV above the valence-band top and 0.94 eV below the conduction-band bottom. (−1/−3) lies 4.53 eV above the valence-band top and 0.80 eV below the conduction-band bottom. It takes more than one electron at once, but there the charge −2 lies 0.07 eV higher, so near that a negative U isn't shown.", "Counting from the valence-band top, the study from r²SCAN's energies, in the same gap, has (+1/0) at 4.01 eV; (0/−1) at 4.47 eV; (−1/−2) at 4.55 eV; (−2/−3) at 4.56 eV.", "At a charge of +1, it has 5 N at 2.35 to 2.67 Å, where Sr had 6 N at 2.65 to 3.15 Å (of which 1 N is now 3.23 Å away), and lies 0.5 Å off the site. At a charge of 0, with one unpaired electron and 83% of the atoms' spin on one Tb, it has 5 N at 2.47 to 2.85 Å and 1 Si at 2.93 Å, where Sr had 6 N at 2.65 to 3.15 Å (of which 2 N are now 3.37 to 3.97 Å away), and lies 0.7 Å off the site. At a charge of −1, it has 5 N at 2.40 to 3.11 Å and 1 Si at 2.78 Å, where Sr had 6 N at 2.65 to 3.15 Å (of which 2 N are now 3.52 to 4.10 Å away), and lies 0.8 Å off the site. At a charge of −3, it has 4 N at 2.28 to 2.57 Å and 1 Si at 2.78 Å, where Sr had 6 N at 2.65 to 3.15 Å (of which 3 N are now 3.25 to 4.22 Å away), and lies 1.0 Å off the site.", "In the study in r²SCAN, the last electron at a charge of −1 and −3 is bound hardly more deeply, if at all, than one that traps itself in the perfect crystal, which gains perhaps 0.70 eV with its self-interaction avoided. So it may belong or pass to the host, and those charges may not be stable. HSE06 often makes so wide a gap too narrow, by a few tenths of an eV or, in the widest, by over 2 eV, so levels may lie further from one edge or both than is given, and one just inside the true gap may be missed."]}, "run_times": {"this_property": ["Our DFT code, r²SCAN single point (36 atoms, 24 k-points): 22 s on 4 vCPUs (AMD EPYC).", "Our DFT code, HSE06 single point with band energies (36 atoms, 12 k-points, bands at 1 k-point): 1.8 min on 16 vCPUs (AMD EPYC).", "Our DFT code, r²SCAN single point with band energies (36 atoms, 48 k-points, bands at 4 k-points): 13 s on 16 vCPUs (AMD EPYC).", "Our DFT code, r²SCAN DFPT Γ-point phonons, permittivity and Born charges with their ground state (36 atoms, 24 k-points, further k-points of its own for the field's response): 1.7 min on 16 vCPUs (AMD EPYC).", "pydefect, finite-size charge corrections, 24 runs: 2 to 4 s each on 4 vCPUs (AMD EPYC), summing to 67 s.", "Its runs, timed or not, include those on the perfect crystal, and the semilocal search for the defect's structures."]}}